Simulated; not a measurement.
{"material": "amorphous SiO₂/largely crystalline HfO₂ with an oxide layer of 50% Lu and 50% Pm", "family": "dipole layers between amorphous silica and largely crystalline hafnia", "design": {"dopant": "Lu", "codopant": "Pm", "share": 50}, "added_cations_1e14_per_cm2": {"Lu": 3.63, "Pm": 3.63}, "method": "Learned potentials made this structure. NEP89 quenched the two films, and PET-MAD relaxed them, and then, with every mass set to 25 u, melted the middle of the stack at 5000 K, held it at 3200 K for 4.5 ps, cooled it to 1400 K in 9 ps and then to 100 K, and relaxed it. r²SCAN in our DFT code at 500 eV (PAW, Γ point, dipole correction) then relaxed it for up to 12 steps, towards 0.12 eV/Å. Atoms tagged 0 stayed where the potentials put them, and those tagged 2 moved as one body. The undoped stacks' and crystalline oxides' values were calculated beforehand in our DFT code, with the same PAW files. A threshold shift is the vacuum step of a blank, which is the same stack with a layer of HfO₂, less this stack's. The learned potential is poor for open 4f shells, so it melted La in place of Pm, and only the DFT relaxation tells the two apart. There Pm is trivalent, with its 4f electrons held in the core, so their levels are left out of the gap.", "check_against_measurements": "This method missed its check: for six elements, differences between mean shifts were 0.32 V off, where 0.25 was allowed and predicting no change gives 0.44. That supports a large change's direction, and not its size. The other quantities are unchecked. No measured shift was compared for Lu. No measured shift was compared for Pm.", "limits": "There is no silicon channel, gate metal or fixed charge, and the layer was put at the interface by hand. The potentials have no explicit long-range electrostatics. PET-MAD's energies favour large dipoles more than r²SCAN's do, so it probably exaggerates differences between layers. The slab's free faces can set its gap. The melt's height is fixed by an assumed volume for each oxide, which the added thickness mostly repeats.", "note": "This is one small glass. Its step scatters from glass to glass by 0.6 to 1.2 V, depending on the layer, so only the mean of many is a prediction. A state's shares are as our DFT code divides it among the atoms, and another division would give other shares.", "caution": "Some of these results are doubtful; see the notes after them.", "zero_of_the_shifts": "The blank only adds HfO₂ to HfO₂, which should shift nothing, yet its vacuum step lies 0.26 ± 0.05 V from that of the stack with no layer, for an unknown cause. So the zero of these shifts is unsure by about that much, and those from the blank were mostly more negative than the measured ones.", "threshold_shift_of_all_cells_V": {"mean": -0.48, "standard_error": 0.073, "cells": 127, "mean_from_the_stack_with_no_layer": -0.215}, "r2SCAN": {"vacuum_step_hafnia_less_silica_eV": -2.829, "slab_gap_eV": 3.192, "highest_filled_state_shares": {"Si": 0.03, "O": 0.94, "Hf": 0.0, "Pm": 0.01, "Lu": 0.01}, "lowest_empty_state_shares": {"Si": 0.0, "O": 0.39, "Hf": 0.61, "Pm": 0.0, "Lu": 0.0}, "threshold_shift_V": 1.136, "largest_force_left_eV_per_angstrom": 0.118, "dopants": {"Lu": {"effective_coordination_number": 5.78, "oxygen_bond_angstrom": 2.244, "share_of_its_oxygens_on_Si": 0.5, "share_of_its_oxygens_on_Hf": 0.5}, "Pm": {"effective_coordination_number": 4.91, "oxygen_bond_angstrom": 2.333, "share_of_its_oxygens_on_Si": 0.74, "share_of_its_oxygens_on_Hf": 0.32}}, "Si_O_Si_bridges": 38, "oxygens_on_one_Si": 20, "O_O_bonds": 0}, "structure_from_the_learned_potentials": {"cell_angstrom": [10.5, 10.5, 29.0], "elements": "Si O O O O O Si O O O O O Si Si O Si O O O Si O O O Si O Si Si Si O O Si Si O Si Si Si O O O Si Si O Si O O Si O O O O O Si O Si O O O O Si O Si O Si O O O O O O O O O O O O O O O Hf Hf O O O O O Hf Hf Hf Hf O O O O O O O Hf O Hf Hf O Hf O Hf Hf O O O O O Hf O O O O O O Hf O O O Hf O O Hf Hf O Hf O O Hf O Hf Hf O Hf O O O O O O Hf Hf O O O Pm O O Lu O Pm O O Lu O Pm O Lu Pm Lu O O", "tags": "11011111001111111000010010000111011000100000100000101010101000101110011111122212122121211121221121222221222111211212211212111112221221221112221111111111111111111111", "positions_angstrom": [[2.281, 2.913, 15.388], [6.65, 10.488, 18.71], [5.498, 1.942, 7.7], [5.247, 8.431, 11.787], [8.39, 0.612, 14.634], [3.565, 7.313, 10.203], [2.377, 6.656, 9.343], [6.142, 2.057, 19.946], [8.62, 5.064, 6.6], [3.021, 6.167, 7.906], [9.985, 2.653, 12.628], [7.42, 4.655, 11.593], [6.608, 8.623, 10.863], [7.61, 1.971, 14.852], [6.454, 1.697, 16.085], [3.734, 7.92, 11.723], [5.616, 4.888, 13.523], [2.45, 4.68, 5.697], [6.457, 4.384, 7.929], [3.416, 8.642, 6.161], [3.221, 0.674, 7.34], [8.173, 5.795, 9.192], [1.993, 8.897, 6.957], [6.089, 3.212, 6.877], [1.937, 2.378, 11.708], [8.752, 9.887, 7.222], [2.376, 6.126, 6.391], [6.188, 8.374, 7.712], [5.011, 3.895, 5.874], [3.943, 1.449, 9.772], [0.63, 6.217, 11.648], [0.432, 1.79, 11.657], [9.232, 0.253, 5.922], [8.133, 5.884, 10.804], [10.066, 7.17, 16.436], [0.744, 7.982, 7.483], [3.233, 3.182, 7.692], [9.786, 8.64, 7.394], [1.109, 7.608, 9.007], [7.53, 5.58, 7.716], [8.826, 3.444, 6.501], [0.48, 1.343, 7.54], [0.002, 1.269, 5.98], [3.533, 9.895, 5.13], [1.694, 5.631, 10.466], [3.462, 3.5, 6.093], [7.404, 2.807, 6.03], [4.726, 8.61, 7.094], [8.807, 0.345, 8.541], [3.287, 2.171, 5.186], [6.82, 2.569, 13.507], [3.953, 1.818, 8.241], [0.986, 2.153, 14.811], [2.821, 0.724, 5.733], [2.84, 9.315, 11.837], [9.991, 2.781, 5.573], [5.267, 3.146, 11.587], [9.069, 2.975, 8.043], [6.359, 3.859, 12.54], [6.768, 6.92, 7.294], [9.789, 1.638, 8.6], [0.836, 6.633, 6.553], [1.291, 9.214, 12.395], [7.237, 9.408, 7.048], [6.982, 10.121, 11.199], [10.348, 1.775, 10.109], [9.66, 5.767, 11.287], [3.229, 7.18, 5.48], [1.272, 0.677, 5.219], [8.501, 3.234, 15.338], [0.698, 7.842, 11.701], [6.152, 8.484, 9.305], [1.63, 10.375, 19.377], [8.709, 3.676, 18.252], [3.599, 1.844, 20.121], [10.074, 5.411, 23.82], [2.017, 5.417, 23.86], [7.585, 3.669, 22.052], [10.199, 0.274, 19.618], [0.869, 0.161, 23.44], [8.987, 0.394, 17.936], [10.111, 3.66, 21.863], [2.018, 8.91, 23.86], [9.245, 8.577, 16.276], [4.818, 5.423, 23.801], [7.484, 1.96, 18.435], [3.449, 8.916, 22.325], [10.062, 3.73, 19.733], [4.964, 7.071, 19.769], [4.16, 8.937, 20.204], [4.82, 1.922, 23.803], [9.253, 8.906, 19.925], [10.111, 7.163, 21.864], [4.86, 7.168, 21.843], [8.868, 1.864, 20.177], [3.828, 7.262, 18.127], [8.702, 5.418, 22.348], [0.797, 5.196, 19.269], [8.701, 1.919, 22.347], [0.869, 7.163, 23.442], [7.587, 7.17, 22.052], [6.11, 0.171, 23.435], [4.819, 8.92, 23.799], [10.251, 7.028, 19.735], [0.87, 3.662, 23.442], [2.331, 0.163, 22.042], [4.859, 3.666, 21.847], [1.408, 7.785, 19.16], [1.192, 7.522, 16.668], [3.683, 5.466, 20.176], [6.111, 3.67, 23.435], [6.21, 3.606, 17.997], [6.638, 7.613, 18.539], [7.259, 5.42, 23.864], [0.697, 2.217, 19.055], [2.333, 3.666, 22.045], [10.074, 8.919, 23.819], [7.731, 9.126, 17.65], [3.605, 9.001, 16.064], [2.021, 1.912, 23.859], [10.181, 6.127, 15.23], [6.111, 7.17, 23.432], [3.301, 1.927, 16.259], [6.164, 5.374, 19.767], [2.371, 9.028, 17.859], [4.873, 3.708, 19.66], [3.414, 3.601, 18.258], [3.45, 1.915, 22.328], [7.262, 1.922, 23.87], [7.583, 0.172, 22.053], [2.449, 1.622, 18.254], [7.259, 8.922, 23.865], [3.449, 5.418, 22.327], [4.987, 0.279, 19.795], [2.33, 7.166, 22.04], [8.701, 8.921, 22.346], [6.311, 9.287, 16.281], [4.647, 0.425, 14.004], [3.944, 0.15, 18.063], [4.858, 0.169, 21.846], [10.079, 1.912, 23.816], [10.109, 0.159, 21.86], [7.468, 5.371, 18.236], [4.762, 0.196, 15.844], [7.558, 7.346, 11.218], [3.309, 6.871, 12.845], [1.06, 5.431, 13.017], [5.252, 4.046, 15.616], [6.546, 5.818, 16.546], [1.448, 0.125, 16.98], [1.985, 6.79, 14.602], [9.304, 6.645, 17.848], [10.48, 0.031, 15.137], [8.866, 5.458, 20.22], [3.61, 5.966, 15.841], [2.409, 5.487, 17.835], [1.574, 4.125, 16.24], [3.212, 4.165, 12.027], [3.243, 3.549, 14.261], [10.215, 3.906, 14.325], [5.01, 0.744, 11.702], [5.08, 7.43, 16.409], [0.524, 0.14, 12.197], [1.25, 8.829, 13.976]]}, "structure_after_r2SCAN": {"cell_angstrom": [10.5, 10.5, 29.0], "elements": "Si O O O O O Si O O O O O Si Si O Si O O O Si O O O Si O Si Si Si O O Si Si O Si Si Si O O O Si Si O Si O O Si O O O O O Si O Si O O O O Si O Si O Si O O O O O O O O O O O O O O O Hf Hf O O O O O Hf Hf Hf Hf O O O O O O O Hf O Hf Hf O Hf O Hf Hf O O O O O Hf O O O O O O Hf O O O Hf O O Hf Hf O Hf O O Hf O Hf Hf O Hf O O O O O O Hf Hf O O O Pm O O Lu O Pm O O Lu O Pm O Lu Pm Lu O O", "tags": "11011111001111111000010010000111011000100000100000101010101000101110011111122212122121211121221121222221222111211212211212111112221221221112221111111111111111111111", "positions_angstrom": [[2.317, 3.458, 15.173], [6.742, 10.991, 18.334], [5.498, 1.942, 7.7], [5.307, 8.589, 11.766], [8.488, 0.973, 14.664], [3.634, 7.489, 10.086], [2.44, 6.766, 9.299], [6.236, 2.589, 19.527], [8.62, 5.064, 6.6], [3.021, 6.167, 7.906], [9.95, 2.732, 12.595], [7.539, 4.7, 11.408], [6.675, 8.716, 10.833], [7.629, 2.3, 14.619], [6.446, 2.134, 15.855], [3.795, 8.082, 11.608], [5.787, 5.046, 13.307], [2.45, 4.68, 5.697], [6.457, 4.384, 7.929], [3.416, 8.642, 6.161], [3.221, 0.674, 7.34], [8.255, 5.878, 9.126], [1.993, 8.897, 6.957], [6.089, 3.212, 6.877], [1.898, 2.632, 11.615], [8.752, 9.887, 7.222], [2.376, 6.126, 6.391], [6.188, 8.374, 7.712], [5.011, 3.895, 5.874], [3.963, 1.444, 9.772], [0.7, 6.373, 11.556], [0.446, 1.951, 11.602], [9.232, 0.253, 5.922], [8.213, 5.995, 10.722], [10.176, 7.614, 16.108], [0.744, 7.982, 7.483], [3.233, 3.182, 7.692], [9.786, 8.64, 7.394], [1.12, 7.652, 9.011], [7.53, 5.58, 7.716], [8.826, 3.444, 6.501], [0.48, 1.343, 7.54], [0.002, 1.269, 5.98], [3.533, 9.895, 5.13], [1.794, 5.746, 10.435], [3.462, 3.5, 6.093], [7.404, 2.807, 6.03], [4.726, 8.61, 7.094], [8.807, 0.345, 8.541], [3.287, 2.171, 5.186], [6.898, 2.616, 13.16], [3.953, 1.818, 8.241], [0.993, 2.652, 14.746], [2.821, 0.724, 5.733], [2.886, 9.452, 11.737], [9.991, 2.781, 5.573], [5.264, 3.33, 11.379], [9.069, 2.975, 8.043], [6.418, 3.971, 12.314], [6.768, 6.92, 7.294], [9.789, 1.638, 8.6], [0.836, 6.633, 6.553], [1.365, 9.356, 12.336], [7.237, 9.408, 7.048], [7.109, 10.206, 11.127], [10.342, 1.817, 10.095], [9.736, 5.889, 11.222], [3.229, 7.18, 5.48], [1.272, 0.677, 5.219], [8.341, 3.696, 15.031], [0.736, 7.993, 11.642], [6.172, 8.513, 9.302], [1.718, 10.937, 19.064], [8.77, 4.198, 17.88], [3.707, 2.369, 19.785], [10.188, 5.948, 23.45], [2.131, 5.954, 23.489], [7.699, 4.206, 21.681], [10.264, 0.816, 19.228], [0.983, 0.698, 23.07], [9.056, 0.941, 17.568], [10.226, 4.198, 21.493], [2.132, 9.448, 23.489], [9.463, 9.083, 15.956], [4.933, 5.96, 23.431], [7.535, 2.485, 17.981], [3.564, 9.453, 21.955], [10.111, 4.251, 19.358], [5.105, 7.622, 19.402], [4.261, 9.471, 19.856], [4.934, 2.459, 23.433], [9.338, 9.446, 19.576], [10.225, 7.7, 21.493], [4.974, 7.705, 21.472], [8.968, 2.397, 19.827], [3.946, 7.796, 17.811], [8.816, 5.956, 21.977], [0.863, 5.725, 18.973], [8.816, 2.456, 21.977], [0.984, 7.701, 23.072], [7.701, 7.708, 21.682], [6.224, 0.708, 23.065], [4.933, 9.457, 23.429], [10.324, 7.566, 19.372], [0.985, 4.2, 23.072], [2.445, 0.7, 21.671], [4.973, 4.203, 21.476], [1.511, 8.316, 18.892], [1.307, 7.8, 16.431], [3.786, 6.018, 19.808], [6.226, 4.207, 23.064], [6.265, 4.158, 17.608], [6.746, 8.151, 18.13], [7.373, 5.958, 23.494], [0.743, 2.753, 18.635], [2.448, 4.203, 21.674], [10.188, 9.456, 23.449], [7.845, 9.691, 17.19], [3.69, 9.475, 15.795], [2.135, 2.449, 23.489], [10.16, 6.526, 14.942], [6.226, 7.708, 23.061], [3.331, 2.444, 16.018], [6.259, 5.909, 19.39], [2.465, 9.524, 17.552], [4.973, 4.241, 19.284], [3.474, 4.112, 17.961], [3.565, 2.452, 21.957], [7.376, 2.459, 23.499], [7.698, 0.709, 21.683], [2.522, 2.129, 17.974], [7.373, 9.459, 23.495], [3.564, 5.955, 21.957], [5.104, 0.802, 19.424], [2.445, 7.703, 21.67], [8.816, 9.458, 21.976], [6.387, 9.802, 15.885], [4.611, 0.879, 13.722], [4.014, 0.652, 17.743], [4.972, 0.706, 21.476], [10.193, 2.45, 23.446], [10.224, 0.696, 21.49], [7.558, 5.915, 17.843], [4.77, 0.677, 15.559], [7.605, 7.422, 11.194], [3.345, 6.978, 12.672], [1.125, 5.548, 12.892], [5.3, 4.556, 15.391], [6.668, 6.327, 16.149], [1.482, 0.518, 16.65], [2.05, 6.868, 14.45], [9.365, 7.151, 17.514], [10.64, 0.449, 14.78], [8.942, 5.983, 19.871], [3.825, 6.357, 15.638], [2.524, 6.055, 17.636], [1.668, 4.78, 15.908], [3.244, 4.318, 11.854], [3.319, 4.015, 14.052], [10.157, 4.265, 14.089], [5.256, 0.963, 11.544], [5.208, 7.931, 16.074], [0.612, 0.316, 12.198], [1.317, 9.016, 13.912]]}, "notes_on_the_results": {"known_limit": "Where our DFT code holds a lanthanide's 4f shell in the core, it uses pslibrary's PAW files with an added f projector. That projector was set by agreement with VASP, so a repeat in VASP isn't wholly independent. "}, "run_times": ["melt and quench of 2 cells with the learned potential PET-MAD, 64 runs (164 atoms): 2,799 to 5,466 s each on 4 vCPUs (AMD EPYC, Intel Xeon).", "r²SCAN relaxation in our DFT code, 128 runs (164 atoms): 192 to 1,588 s each on 16 vCPUs (AMD EPYC, Intel Xeon).", "HSE06 single point in our DFT code, 4 runs (164 atoms): 889 to 1,066 s each on 16 vCPUs (Intel Xeon)."]}